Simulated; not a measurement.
{"material": "amorphous As₅₀Ge₂₀Te₃₀", "nominal_atomic_percent": {"As": 50.0, "Ge": 20.0, "Te": 30.0}, "how_its_cells_were_made": "A learned potential (a NEP) cooled 6 melts of about 100 atoms (starting temperature 1200 K) at 0.7 K/ps, under 0.3 GPa, and another, PET-MAD, annealed them. VASP, in r²SCAN+rVV10 without spin, then relaxed each glass's atoms and volume at 0 K. The melts were cooled under a load, which was chosen to bring six trial glasses near their measured densities. So fast a quench leaves more disorder than a real glass has, and the composition may really crystallise or unmix.", "cell": "Number 5 of 6. One cell's values scatter about the glass's.", "atoms_in_the_cell": {"As": 50, "Ge": 20, "Te": 30}, "structure": {"method": "A learned potential's quench, last relaxed in r²SCAN+rVV10 by our DFT code.", "cubic_cell_side_angstrom": 14.282, "positions_angstrom": {"As": [[10.43, 12.25, 2.16], [2.76, 12.18, 4.47], [12.43, 10.9, 1.87], [11.75, 4.14, 13.61], [10.16, 7.57, 5.16], [9.33, 9.29, 11.1], [9.85, 4.53, 10.8], [5.28, 4.56, 3.3], [4.34, 5.55, 5.33], [7.42, 13.55, 1.43], [3.89, 2.65, 10.05], [13.67, 6.43, 7.74], [4.55, 3.05, 12.43], [4.43, 7.88, 4.34], [9.94, 9.76, 13.41], [9.76, 7.22, 8.7], [3.74, 13.79, 0.06], [13.86, 2.8, 4.79], [2.94, 4.98, 12.53], [6.63, 9.05, 11.92], [1.05, 2.95, 6.77], [4.58, 0.82, 3.58], [4.82, 10.47, 9.44], [14.12, 3.82, 14.24], [9.84, 7.31, 13.91], [11.23, 7.93, 1.63], [2.31, 4.57, 10.12], [6.39, 2.51, 4.2], [11.36, 8.72, 9.81], [6.7, 4.19, 8.18], [0.74, 9.07, 2.46], [11.82, 9.25, 4.43], [9.08, 8.89, 7.0], [1.43, 10.81, 0.82], [2.69, 1.54, 13.27], [0.77, 1.28, 3.28], [5.22, 13.18, 12.44], [4.19, 11.02, 6.15], [7.52, 9.81, 14.12], [1.15, 11.37, 8.94], [11.97, 6.53, 12.9], [11.56, 2.85, 11.46], [13.88, 13.57, 3.98], [2.9, 8.83, 6.04], [3.44, 12.14, 8.23], [13.74, 3.54, 10.46], [13.91, 5.48, 1.79], [5.51, 0.83, 1.24], [2.6, 0.7, 10.93], [6.93, 6.61, 12.15]], "Ge": [[14.22, 12.53, 1.8], [12.64, 6.66, 10.48], [0.29, 1.17, 10.17], [3.93, 11.23, 11.6], [9.03, 11.6, 10.24], [11.33, 6.41, 6.99], [11.49, 14.07, 3.42], [13.48, 7.79, 0.3], [13.45, 4.0, 8.05], [8.95, 12.32, 6.19], [10.02, 11.0, 4.29], [1.32, 10.14, 4.68], [6.63, 5.75, 6.26], [6.48, 11.91, 3.02], [9.08, 3.48, 8.65], [7.23, 12.26, 13.61], [0.87, 4.57, 3.7], [13.57, 1.88, 1.37], [4.52, 6.59, 11.59], [11.42, 0.33, 8.45]], "Te": [[6.56, 8.23, 7.07], [0.73, 6.57, 5.37], [6.16, 13.49, 5.05], [4.07, 10.96, 2.53], [8.09, 2.99, 12.11], [4.06, 6.29, 9.06], [11.03, 3.77, 6.76], [12.69, 13.76, 10.75], [8.86, 0.99, 9.25], [11.47, 5.53, 2.69], [6.72, 12.33, 9.19], [8.42, 4.98, 4.6], [1.86, 8.8, 9.17], [3.0, 3.62, 2.3], [1.42, 11.94, 11.49], [9.39, 13.14, 12.34], [2.66, 7.29, 2.4], [13.18, 10.42, 13.66], [5.61, 2.31, 6.75], [6.23, 6.11, 0.34], [0.65, 7.75, 11.44], [13.96, 14.17, 14.08], [4.13, 8.99, 13.06], [7.88, 9.72, 3.38], [0.6, 0.52, 7.62], [13.44, 10.45, 6.16], [11.09, 1.96, 2.05], [8.14, 4.06, 0.36], [10.0, 0.38, 5.43], [10.8, 11.96, 8.22]]}}, "density": {"method": "The volume that VASP's r²SCAN+rVV10 gave after the learned potential's quench.", "known_error": "It was about 4% under the measured density in 32 chalcogenide glasses and films.", "g_per_cm3": 5.14}, "thermal_conductivity": {"method": "Calculated by the harmonic theory of Allen and Feldman, in r²SCAN+rVV10 without spin, by our plane-wave PAW DFT code. That relaxed the cell's atoms again at its volume, to 0.003 eV/Å, and found its force constants by perturbation theory, at 300 eV and Γ. They were interpolated to 4×4×4 wavevectors. The long-ranged forces of the Born charges are left out in this cell, where the filled and empty levels at that k-point, which may be a defect's, lie within 0.5 eV, and the levels there are smeared by 0.05 eV. A mode's diffusivity sums its couplings to the others by the heat flux, and we gave that sum's delta function a Gaussian's standard deviation of 0.4 meV, which is four spacings of the lower half of the modes. The modes have Bose–Einstein statistics, and the structure is frozen at every temperature. Anharmonicity, the long free paths of sound waves, any electrons' heat and a film's interfaces are left out.", "known_error": "It usually reads low, and it failed its check on changes. For about 35 chalcogenide glasses and films at room temperature, it gave a median of about 0.75 of the measured value, and 0.6 to 1.15 for eight in ten. Most bulk selenides read about 0.7, as did Ge₂Sb₂Te₅, the best-measured film, while one laboratory's films and two Te-rich glasses mostly read high. It followed the changes among bulk Ge–Ga–Se glasses, but among like tellurides it did worse than assuming none. Other temperatures are unchecked, and many such glasses soften or crystallise below 600 K.", "at_300_k_w_per_m_k": 0.157, "along_x_y_and_z_at_300_k_w_per_m_k": [0.155, 0.173, 0.144], "by_temperature_w_per_m_k": {"100 K": 0.143, "150 K": 0.151, "200 K": 0.154, "250 K": 0.156, "300 K": 0.157, "400 K": 0.158, "500 K": 0.159, "600 K": 0.159}}, "run_times": ["r²SCAN+rVV10 relaxation, perturbation theory and Allen–Feldman sums in our DFT code (100 atoms): 962 s on 16 vCPUs (AMD EPYC)."]}